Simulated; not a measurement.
{"material": "amorphous Si₄₅Y₃₉Al₈Sc₈ oxide", "family": "silicate, aluminate and oxynitride glasses", "design": {"Al": 8, "Mg": 0, "Sr": 0, "La": 0, "Y": 39, "Sc": 8, "Ta": 0, "Ti": 0, "nitrogen": 0}, "nominal_atomic_percent": {"Si": 16.51, "Y": 14.31, "Al": 2.94, "Sc": 2.94, "O": 63.3}, "method": "A learned potential (a NEP fitted to r²SCAN) cooled 16 melts of about 400 atoms from 3744 K at 7 K/ps in LAMMPS. Anions were kept from pairing in the melts, and any percentage of N in the name is of the anions. The densities and neighbours are the potential's, at 300 K, over the 16 that stayed amorphous. The mean coordination counts the anions around a cation, which lie within 2.4 Å of Al, 2.75 Å of Sc, 2.1 Å of Si and 3 Å of Y. The neighbours are counted in the same way. The rest are means over small cells, which the potential quenched faster. r²SCAN in the DFT code relaxed the atoms without spin, in a cell whose volume the potential had set, and HSE06 was run on the result. A gap lies between a cell's highest filled and lowest empty levels at Γ, so tail and defect states count. The formation energy is from the elements' crystals and O₂ and N₂ molecules, with no correction. The quench is many orders of magnitude faster than any real melt's, and the glass has no hydrogen or pores, so a deposited film may be denser or lighter. This composition may crystallise or unmix when it is really melted.", "check_against_measurements": {"summary": "This method's density was compared with 56 measurements on bulk silicate, aluminate and oxynitride glasses, of which 23 were new after the potential's last refit. It was 4% low on average and 11% low at worst, in the only glass with Ta, and a change between two glasses was off by 3.7% (root mean square). Only one glass had Ti, and every one with nitrogen also had Mg, Sr, Sc, Y or La. The number density is the same quantity over the known mean mass, so it has the same errors. No deposited film was compared, and nor was any gap, formation energy or coordination number.", "properties": {"density": {"bar": "met", "least_change_taken_as_resolved": "8%"}, "number density": {"bar": "met", "least_change_taken_as_resolved": "8%"}}}, "density_g_per_cm3": {"mean": 3.668, "standard_error": 0.011}, "atoms_per_nm3": {"mean": 74.612, "standard_error": 0.228}, "mean_coordination": {"mean": 5.212, "standard_error": 0.013}, "formation_energy_ev_per_atom": {"mean": -3.35, "standard_error": 0.007}, "r2scan_gap_ev": {"mean": 4.623, "standard_error": 0.078}, "hse06_gap_ev": {"mean": 5.761, "standard_error": 0.054}, "each_glass_density_g_per_cm3": [3.715, 3.723, 3.619, 3.675, 3.624, 3.677, 3.574, 3.652, 3.602, 3.714, 3.694, 3.698, 3.71, 3.7, 3.655, 3.651], "neighbours": {"Al": {"O": {"number": 4.187, "distance_angstrom": 1.788}}, "Sc": {"O": {"number": 5.83, "distance_angstrom": 2.164}}, "Si": {"O": {"number": 4.004, "distance_angstrom": 1.636}}, "Y": {"O": {"number": 6.689, "distance_angstrom": 2.376}}}, "small_cells": {"asked": 6, "relaxed": 6, "with_hse06": 6, "whose_relaxation_ended_early": 0, "with_crystalline_order": 0}, "run_times": ["a learned potential's quench at 7 K/ps in LAMMPS, 4 melts to a run, 4 runs (398 to 403 atoms): 3,454 to 4,079 s each on 4 vCPUs (AMD EPYC).", "a learned potential's quench of 6 small cells in LAMMPS (79 atoms): 342 s on 4 vCPUs (AMD EPYC).", "r²SCAN relaxation, 6 runs (79 atoms): 21 to 64 s each on 16 vCPUs (Intel Xeon).", "r²SCAN single point, 6 runs (79 atoms): 7 to 13 s each on 16 vCPUs (Intel Xeon).", "HSE06 single point, 6 runs (79 atoms): 15 to 31 s each on 16 vCPUs (Intel Xeon)."]}